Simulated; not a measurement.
{"formula": "Bi2WO4(TeO3)2", "space_group": "C2/c", "property": "spin–orbit splittings at the band edges", "method": {"name": "r²SCAN with spin–orbit coupling", "program": "dft", "known_error": "In our tests on 11 semiconductors with no atom heavier than tellurium, r²SCAN's split-off energies were typically 5% under the measured ones (in Carrier and Wei, arXiv:cond-mat/0403409), while its gaps are usually too narrow, and its spin splittings have had only one test against measurement (Sakano et al., arXiv:1205.3005)."}, "notes": ["The bands, and so the gap, were made self-consistent with spin–orbit coupling, with no atom moved.", "The crystal has an inversion, which with time reversal keeps every level twofold, so no band's spins are split.", "Coordinates of k are in the reciprocal axes of the conventional cell.", "The remaining notes are on the crystal's structure and ground state.", "Without spin–orbit coupling, a wide gap in r²SCAN+rVV10 of an oxide of Bi is typically within about 10% of the measured edge of absorption.", "With spin–orbit coupling a gap in r²SCAN+rVV10 is usually too narrow, so it needn't be nearer the real one than the gap without."], "caution": "The crystal's structure or ground state is in some doubt; see the notes after the results.", "values": {"r²SCAN_gap_without_the_coupling_eV": 3.14, "r²SCAN_gap_with_the_coupling_eV": 2.83, "valence_top_at": "zone-boundary point k = (1, 0, 0)", "conduction_bottom_at": "near k = (0, 0.42, 0)", "valence_spin_splitting_meV": 0, "valence_spin_splitting_coefficient_α_eV_Å": 0, "conduction_spin_splitting_meV": 0, "conduction_spin_splitting_coefficient_α_eV_Å": 0}, "structure": {"cell": {"a": 12.478, "b": 5.584, "c": 12.224, "beta": 91.19}, "sites": [["Bi", "8f", 0.0921, 0.2443, 0.0463], ["W", "4e", 0, 0.8142, 0.25], ["Te", "8f", 0.1928, 0.2682, 0.3581], ["O", "8f", 0.0021, 0.0961, 0.8998], ["O", "8f", 0.0761, 0.3942, 0.4383], ["O", "8f", 0.1101, 0.3849, 0.7409], ["O", "8f", 0.1156, 0.1096, 0.2453], ["O", "8f", 0.2186, -0.0024, 0.4499]], "relaxed_in": "r²SCAN+rVV10", "starting_structure": "a calculated one from the Materials Project"}, "ground_state": {"method": "r²SCAN+rVV10", "program": "dft", "energy_above_hull_meV_per_atom": 0, "magnetic_order": "none"}, "notes_on_the_results": {"notes": ["Without the coupling, neither edge is a threefold level that lies clear of the other bands, so no split-off energy is given.", "The remaining notes are on the crystal's structure and ground state.", "The ground state's band edges weren't searched for again with spin–orbit coupling, so its gap with that may be too wide."]}, "run_times": {"this_property": ["r²SCAN single point (30 atoms, 24 k-points): 17 s on 4 vCPUs (AMD EPYC).", "r²SCAN single point (30 atoms, 108 k-points): 17 s on 16 vCPUs (AMD EPYC).", "r²SCAN single point with band energies, 2 runs (30 atoms, 24 k-points): 10 s (bands at 44 k-points) and 10 s (bands at 12 k-points) on 16 vCPUs (AMD EPYC).", "r²SCAN+SOC single point with band energies (30 atoms, 24 k-points, with a search for the band edges over many further k-points): 36 s on 16 vCPUs (AMD EPYC).", "Together these used 21 vCPU-minutes."]}}